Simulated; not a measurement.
{"formula": "Ca8In2Al", "space_group": "Immm", "property": "magnetic moments under pressure", "method": {"name": "r²SCAN, from cells of slightly less and more volume with the shape and atoms relaxed, at 0 K", "program": "dft", "known_error": "In our tests of r²SCAN on three strongly magnetic metals, the net moment's fall with pressure was within 12% of the measured one in two of them, but three times too small in YFe₂, and in 29 crystals whose d ln m/d ln V was 1 or more, another meta-GGA found no magnetic order in half, and typically differed by a factor of two in the rest."}, "caution": "Some of these results are doubtful; see the notes after them.", "values": {"log_moment_slope_with_log_volume": -1.71, "hydrostatic_bulk_modulus_GPa": 27.5}, "structure": {"cell": {"a": 5.521, "b": 7.691, "c": 16.869}, "sites": [["Ca", "4g", 0, 0.2626, 0], ["Ca", "4i", 0, 0, 0.1832], ["Ca", "8l", 0, 0.2337, 0.3563], ["In", "4j", 0.5, 0, 0.316], ["Al", "2b", 0, 0.5, 0.5]], "relaxed_in": "r²SCAN", "starting_structure": "a calculated one from the Alexandria database"}, "ground_state": {"method": "r²SCAN", "program": "dft", "energy_above_hull_meV_per_atom": 45, "magnetic_order": "ferromagnetic", "kind_of_order_is_decided_in_this_method": false}, "notes_on_the_results": {"notes": ["With 2% less and more volume (steps of 0.02 in ln V), and the shape and atoms relaxed, in the same magnetic order, the pressure changes by +0.57 and −0.53 GPa, which is a bulk modulus of 27.5 GPa. Each 1% of volume changes a by 0.32%, b by 0.28% and c by 0.40%.", "The integral of the spin density's size, which is 0.06 μB per atom, changes by +3.27% when squeezed and by −3.59% when stretched, so d ln m/d ln V is −1.71. The net moment changes by +0.019 and −0.021 μB per formula unit.", "A small strain leads to a lower energy, so the structure may be unstable, and these results are for it with its symmetry kept.", "The remaining notes are on the crystal's structure and ground state.", "The magnetic order is undecided, since no order with opposed spins was tried. DFT often gives a metal weak moments that the real one lacks, so this one's may not be real."]}, "run_times": {"this_property": ["r²SCAN relaxation in a fixed cell, 8 runs (11 atoms, 243 k-points, spin-polarised): from 25 s to 58 s (both of those: 2 steps) on 16 vCPUs, summing to 4.9 min."]}}